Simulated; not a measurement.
{"formula": "TiCrAl", "space_group": "Amm2", "property": "electric field gradients and quadrupole couplings", "method": {"name": "r²SCAN", "program": "dft", "known_error": "In our tests on 74 crystals, none a known magnet or with a U, 83 quadrupole couplings lay typically 10% from the measured ones, but small ones can be far off, and in four salts with nearly degenerate d orbitals Fe's Mössbauer splittings were mostly 1.6 to 3 times too large."}, "notes": ["The gradients are for atoms at rest. Vzz is the tensor's principal value of largest size. A coupling is the size of eQVzz/h, for the isotope's tabulated quadrupole moment Q (Stone, IAEA, INDC(NDS)-0833, 2021). A site's number counts its element's sites in the structure's order.", "The remaining notes are on the crystal's structure and ground state.", "r²SCAN puts the magnetic metals Cr, Fe and Co too low in energy beside many of their compounds, so one that has been made can seem unstable, most of all where that element is among its competing phases.", "r²SCAN can give a metal moments that are too large, or that the real one lacks, and can choose the wrong order.", "r²SCAN's large moments on Cr made several metals' volumes over 5% too large in our tests."], "caution": "Some of these results are doubtful; see the notes after them.", "values": {"sites": {"Ti1": {"Vzz_1e21_V_per_m2": -1.14, "asymmetry": 0.74, "isotope": "49Ti", "quadrupole_coupling_size_MHz": 6.82, "highest_NQR_line_MHz": 1.38}, "Ti2": {"Vzz_1e21_V_per_m2": 2.15, "asymmetry": 0.45, "isotope": "49Ti", "quadrupole_coupling_size_MHz": 12.8, "highest_NQR_line_MHz": 2.69}, "Cr1": {"Vzz_1e21_V_per_m2": -2.65, "asymmetry": 0.14, "isotope": "53Cr", "quadrupole_coupling_size_MHz": 9.62, "highest_NQR_line_MHz": 4.83}, "Cr2": {"Vzz_1e21_V_per_m2": 1.08, "asymmetry": 0.93, "isotope": "53Cr", "quadrupole_coupling_size_MHz": 3.92, "highest_NQR_line_MHz": 2.22}, "Cr3": {"Vzz_1e21_V_per_m2": -3.03, "asymmetry": 0.25, "isotope": "53Cr", "quadrupole_coupling_size_MHz": 11.0, "highest_NQR_line_MHz": 5.55}, "Al1": {"Vzz_1e21_V_per_m2": -1.49, "asymmetry": 0.47, "Vzz_axis": "towards a neighbouring Cr", "isotope": "27Al", "quadrupole_coupling_size_MHz": 5.28, "highest_NQR_line_MHz": 1.52}, "Al2": {"Vzz_1e21_V_per_m2": -2.48, "asymmetry": 0.01, "Vzz_axis": "towards a neighbouring Cr", "isotope": "27Al", "quadrupole_coupling_size_MHz": 8.79, "highest_NQR_line_MHz": 2.64}}}, "structure": {"cell": {"a": 8.331, "b": 5.126, "c": 8.763}, "sites": [["Ti", "4c", 0.1827, 0, 0], ["Ti", "4c", 0.3067, 0, 0.3417], ["Cr", "2a", 0, 0, 0.5082], ["Cr", "2b", 0.5, 0, 0.8393], ["Cr", "4d", 0, 0.2291, 0.2587], ["Al", "4c", 0.2452, 0, 0.6772], ["Al", "4e", 0.5, 0.245, 0.0835]], "relaxed_in": "r²SCAN", "starting_structure": "a calculated one from the Materials Project"}, "ground_state": {"method": "r²SCAN", "program": "dft", "energy_above_hull_meV_per_atom": 136, "magnetic_order": "antiferromagnetic"}, "notes_on_the_results": {"notes": ["By Löwdin's projections, Al1's p orbital along the axis of Vzz holds 0.93 electrons, and the two across it 0.89 each on average; Al2's p orbital along the axis of Vzz holds 0.95 electrons, and the two across it 0.83 each on average. These counts move charge from anions to cations, so they compare only between sites with like neighbours, and to about 0.03 electron. In our tests an imbalance of under 0.2 electron followed the gradient poorly.", "At Ti1, Ti2, Cr1, Cr2 and Cr3, a coarser mesh of k-points may change the gradient by up to a quarter, or by 0.04 × 10²¹ V/m² where it is small.", "The gradients are those of the magnetic state, whose order, uneven filling of the orbitals or slight distortion can give a site a gradient or an asymmetry that the structure's symmetry forbids. Where it makes a site's atoms differ, the largest is given. Vzz runs from −2.48 to −1.80 at Al2 and from −3.03 to +2.03 at Cr3. An NQR line leaves out the hyperfine field of that order, which would split it.", "Where the asymmetry is near 1, Vzz's sign and axis say little.", "The remaining notes are on the crystal's structure and ground state.", "In its magnetic order, a distortion strains the crystal by up to 0.9% and shifts atoms by up to 0.09 Å, which is averaged out in the structure that is given."]}, "run_times": {"this_property": ["r²SCAN single point with electric field gradients, 2 runs (24 atoms, spin-polarised): 1.7 min (224 k-points) and 3.5 min (540 k-points) on 16 vCPUs (AMD EPYC).", "r²SCAN single point (24 atoms, 240 k-points, spin-polarised): 2.6 min on 16 vCPUs (AMD EPYC).", "Together these used 2.1 vCPU-hours."]}}